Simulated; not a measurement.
{"formula": "Ba2TeI", "space_group": "R-3m", "property": "relaxed structure and formation energy", "method": {"name": "r²SCAN+rVV10", "program": "dft"}, "notes": ["A learned potential took the relaxation's first steps, and DFT finished it. No distortion of lower symmetry was looked for, except any that an order of spins or orbitals brings, so the crystal may be unstable against one.", "The values with spin–orbit coupling rest on a further run, with no atom moved. All the others leave it out.", "The hull is built from a list of measured and predicted phases of these elements, in the same method. Most of those were relaxed by a learned potential and then loosely by DFT, which in a few left the potential's cell as it was.", "The states at the Fermi level are averaged over about 0.1 eV.", "The formation energy is relative to bcc Ba, trigonal Te and solid I₂.", "Our list of phases has no other structure of this formula, so none was compared."], "values": {"formation_energy_eV_per_atom": -1.876, "energy_above_hull_meV_per_atom": 0, "cohesive_energy_eV_per_atom": 3.98, "band_gap_eV": 0.0, "states_at_fermi_level_per_eV_per_atom": 0.45, "unenhanced_sommerfeld_coefficient_mJ_per_K2_per_mol_of_atoms": 1.05, "density_g_per_cm3": 5.2, "volume_Å3_per_atom": 42.26, "magnetic_order": "none", "formation_energy_with_spin_orbit_eV_per_atom": -1.866, "band_gap_with_spin_orbit_eV": 0.0, "states_at_fermi_level_with_spin_orbit_per_eV_per_atom": 0.45, "dimensions_of_bonding": 3, "is_polar": false, "nearest_neighbours_Å": {"Ba–Te": 3.41, "Ba–I": 3.56}, "neighbours": {"Ba": "3 Te at 3.41 Å and 3 I at 3.56 Å [BaTe₃I₃ octahedron]", "Te": "6 Ba at 3.41 Å", "I": "6 Ba at 3.56 Å"}, "lowest_mixture_of_other_formulas": [{"formula": "Ba3Te2I", "space_group": "Immm", "share_of_atoms": 0.5, "formation_energy_eV_per_atom": -1.966, "structure_is_from": "Alexandria"}, {"formula": "Ba3TeI2", "space_group": "C2/m", "share_of_atoms": 0.5, "formation_energy_eV_per_atom": -1.771, "structure_is_from": "Alexandria"}], "energy_above_that_mixture_meV_per_atom": -7}, "structure": {"cell": {"a": 4.944, "c": 23.963}, "sites": [["Ba", "6c", 0, 0, 0.2551], ["Te", "3a", 0, 0, 0], ["I", "3b", 0, 0, 0.5]], "relaxed_in": "r²SCAN+rVV10", "before_relaxation": {"source": "a calculated one from the Alexandria database", "space_group": "R-3m", "cell": {"a": 4.985, "c": 24.552}, "sites": [["Ba", "6c", 0, 0, 0.257], ["Te", "3a", 0, 0, 0], ["I", "3b", 0, 0, 0.5]]}}, "notes_on_the_results": {"notes": ["Through its 3 Te and 3 I, Ba shares edges with 12 Ba, and corners with 6 Ba (Ba–Te/I–Ba 180°).", "The relaxed crystal is itself among the listed phases, one from Alexandria.", "No moments survive from a start with parallel spins."], "on_the_method": {"known_error": "On compounds with a large volume per atom in our tests, it missed measured formation enthalpies by 0.06 eV per atom and volumes by 1.7% on average. Its competing phases and elements may have used any of our builds. Put on one zero, their energies agreed within 0.13 meV per atom in nine of ten, but about one magnetic run in fifty ended in another state."}}, "run_times": {"relaxation_and_ground_state": ["The learned potential PET-MAD, first guess at the structure, which DFT may not use (4 atoms): 12 s on 4 vCPUs (Intel Xeon).", "r²SCAN+rVV10 single point, 3 runs (4 atoms): from 4 s (196 k-points, light settings) to 9 s (64 k-points, spin-polarised) on 4 vCPUs (Intel Xeon), summing to 18 s.", "r²SCAN+rVV10 relaxation (4 atoms, 256 k-points, 6 steps): 11 s on 4 vCPUs (Intel Xeon).", "r²SCAN+rVV10 relaxation (4 atoms, 1,372 k-points, 5 steps): 14 s on 16 vCPUs (Intel Xeon).", "r²SCAN+rVV10 single point with band energies (4 atoms, 256 k-points, bands at 150 k-points): 8 s on 4 vCPUs (Intel Xeon).", "r²SCAN+rVV10 single point with density of states (4 atoms, 864 k-points): 11 s on 4 vCPUs (Intel Xeon).", "r²SCAN+rVV10+SOC single point with density of states (4 atoms, 864 k-points): 13 s on 16 vCPUs (Intel Xeon).", "Together these used 11 vCPU-minutes."]}}